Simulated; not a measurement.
{"formula": "Y3TaO7", "space_group": "Cmcm", "property": "point defect", "of": {"defect": "O vacancy", "site": ["O", "16h", 0.1968, 0.3754, 0.532]}, "method": {"name": "r²SCAN supercell at one k-point, searched from several starting structures in PBEsol, corrected for its size, and set against HSE06's band edges", "program": "VASP 6.6.1, with our DFT code for the band edges and the permittivity, and pydefect 0.10.1 for the correction", "known_error": "Seven anion vacancies' levels were 0.6 eV from measured ones on average; formation energies were 0.5 eV off for Schottky and Frenkel pairs, nearly all in halides, and a like calculation of neutral oxygen vacancies was 0.8 eV off."}, "notes": ["The remaining notes are on the crystal's structure and ground state.", "In a wide-gap oxide of Ti, V, Nb, Ta, Mo or W, the gap in r²SCAN is typically 0 to 15% below the measured edge of absorption, by our tests.", "With spin–orbit coupling a gap in r²SCAN is usually too narrow, so it needn't be nearer the real one than the gap without."], "caution": "Some of these results are doubtful; see the notes after them.", "structure": {"cell": {"a": 7.405, "b": 10.488, "c": 7.466}, "sites": [["Y", "4a", 0, 0, 0], ["Y", "8g", 0.2329, 0.267, 0.25], ["Ta", "4b", 0, 0.5, 0], ["O", "4c", 0, 0.138, 0.25], ["O", "4c", 0, 0.4342, 0.25], ["O", "4c", 0, 0.8709, 0.25], ["O", "16h", 0.1968, 0.3754, 0.532]], "relaxed_in": "r²SCAN", "starting_structure": "a calculated one from the Materials Project"}, "values": {"host_band_gap_eV": 5.12, "stable_charges": [2, 0, -1, -2], "transition_levels": [{"charges": "+2/0", "above_valence_band_eV": 3.92, "below_conduction_band_eV": 1.21}, {"charges": "0/-1", "above_valence_band_eV": 4.09, "below_conduction_band_eV": 1.03}, {"charges": "-1/-2", "above_valence_band_eV": 4.2, "below_conduction_band_eV": 0.92}], "formation_energy_with_fermi_level_at_valence_band_top_eV": {"+2": -6.47, "+1": -2.45, "0": 1.36, "-1": 5.46, "-2": 9.66}, "formation_energy_with_fermi_level_in_mid_gap_eV": -1.35, "growth_for_these_energies": {"favours_the_defect": "most", "chemical_potentials_from_elements_at_0_K_eV": {"O": -4.72}, "in_equilibrium_with": ["elemental Ta", "solid Y₂O₃ from the Materials Project"]}, "opposite_growth": {"chemical_potentials_from_elements_at_0_K_eV": {"O": -1.1}, "in_equilibrium_with": ["O₂ gas at 1000 K and 1 bar"], "adds_to_formation_energy_eV": 3.62}, "unpaired_electrons": {"+2": 0, "0": 0, "-1": 1, "-2": 0}, "capture_of_a_carrier": {"charge_before": 0, "captures": "hole", "zero_phonon_line_eV": 3.81, "relaxation_energy_eV": 1.16, "mean_phonon_energy_meV": 53, "huang_rhys_factor": 21.7, "classical_barrier_to_nonradiative_capture_eV": 1.52, "emission_peak_if_radiative_eV": 2.66, "emission_width_at_300_K_eV": 0.67}}, "ground_state": {"method": "r²SCAN", "program": "our DFT code", "energy_above_hull_meV_per_atom": 0, "magnetic_order": "none"}, "notes_on_the_results": {"notes": ["The perfect crystal gains by a distortion that a defect or a carrier set off in another calculation, so it is probably unstable at 0 K, and these numbers are for the undistorted form.", "Charges from +2 to −2 were calculated, in a supercell of 66 atoms whose images lie 9.8 Å apart. There, at one mean-value k-point, away from Γ, VASP relaxed 15 defect structures with PBEsol, and then, with r²SCAN, the best at each charge that the defect held. A relaxation stops, often at its first step in the second functional, once it is predicted to gain under 4 meV more in the first or 8 meV in the second, and that gain is counted. One that runs out of steps may have up to 50 meV left. The size correction (after Kumagai and Oba) uses a static permittivity taken as 22 to over 200 by axis. In our DFT code's perturbation theory with r²SCAN a polar vibration is imaginary, at 39i cm⁻¹, so the crystal has no static permittivity of its own, and that vibration is taken as real and very soft. Of three sites it is on the one that is lowest at a charge of +2, by 1.46 and 2.02 eV in PBEsol. Its other charges were started only there, and on another site its levels may differ. Of the four sites that O has, only three were calculated.", "Aligned by the mean electrostatic potential, HSE06's valence-band top lies 0.73 eV below r²SCAN's, and its conduction-band bottom 0.33 eV above r²SCAN's, whose gap is 4.05 eV with the supercell's settings. These values leave out spin–orbit coupling, which narrows the ground state's gap by 0.10 eV. Unless it is said below, a deep level stays put while those edges move, so its depth changes by that edge's shift.", "The level (+2/0) takes more than one electron at once (negative U), and there the charge +1 lies 0.10 eV higher.", "At a charge of +2, one O atom nearby moves 1.6 Å, to lie between two empty sites, and then has 1 Ta at 1.87 Å and 1 Y at 2.45 Å. At a charge of 0, one O atom nearby moves 1.6 Å, to lie between two empty sites, and then has 1 Ta at 1.97 Å and 2 Y at 2.42 to 2.53 Å. At a charge of −1, with one unpaired electron and 48% of the atoms' spin on one Ta, its nearest Ta (at first 1.97 Å away) moves about 0.05 Å inwards, and its nearest Y (at first 2.27 Å away) moves by under 0.05 Å on average. At a charge of −2, its nearest Ta (at first 1.97 Å away) moves about 0.2 Å inwards, and its nearest Y (at first 2.27 Å away) moves about 0.15 Å inwards.", "At a charge of 0 the defect can capture a hole from the valence-band top, which frees 3.81 eV. The atoms then move, by 3.2 amu^½ Å in mass-weighted distance, and give 1.16 eV to phonons, so the emission peaks at 2.66 eV. Of that relaxation, 0.35 eV is the correction for the cell's size, mostly for the ions' polarisation beyond it. The motion and its forces are only those within the cell. By the forces that set off that motion, the phonons' mean energy is 53 meV, and so the Huang–Rhys factor is 22. That makes the band 0.59 eV wide at half its height in the cold, and 0.67 eV at 300 K. The two states' parabolas cross 1.5 eV up, which is the classical barrier to capture without light. Any error in HSE06's gap passes into these energies. This capture is at the level (+1/0), 3.81 eV above the valence-band top and 1.31 eV below the conduction-band bottom. That isn't among the levels above, since the state at a charge of +1 misses being stable by 0.10 eV where it comes nearest. In that state, with one unpaired electron and 70% of the atoms' spin on two Ta, one O atom nearby moves 1.6 Å, to lie between two empty sites, and then has 1 Ta at 1.91 Å and 2 Y at 2.46 to 2.49 Å. Stiff modes rule the phonons' mean energy, so the Huang–Rhys factor is a lower bound. In our tests in GaN, this method's emission peaks were 0.15 to 0.9 eV too low.", "O₂ is taken as no richer than at 1000 K and 1 bar, and all else is at 0 K. With the Fermi level less than 3.23 eV above the valence-band top, or less than 0.29 eV below the conduction-band bottom, its energy is below zero, so it would form until it had pushed the Fermi level back.", "The charge −1 is stable by only 0.05 eV, which is within this method's error, so it may not be stable at all. Only the nearest neighbours are listed, so longer bonds may be left out. In such a compound of Ta, HSE06's gap may be too wide as well as too narrow, and the levels' depths err with it. The edges' error also passes into the formation energies of charged states, and of those with a shallow or localised carrier.", "Another form of this crystal is 3 meV per atom lower, so this one may be unstable to a distortion that this supercell can't hold."]}, "run_times": {"this_property": ["Our DFT code, r²SCAN single point (22 atoms, 36 k-points): 10 s on 4 vCPUs (AMD EPYC).", "Our DFT code, HSE06 single point with band energies (22 atoms, 3×3×3 k-mesh, bands at 3 k-points): 71 s on 16 vCPUs (AMD EPYC).", "Our DFT code, r²SCAN single point with band energies (22 atoms, 64 k-points, bands at 4 k-points): 17 s on 4 vCPUs (AMD EPYC).", "Our DFT code, r²SCAN DFPT Γ-point phonons, permittivity and Born charges with their ground state (22 atoms, 36 k-points, further k-points of its own for the field's response): 52 s on 16 vCPUs (AMD EPYC).", "pydefect, finite-size charge corrections, 18 runs: 2 to 5 s each on 4 vCPUs, summing to 55 s.", "Its runs, timed or not, include those on the perfect crystal, and any on an element, but not those behind its hull of competing phases."]}}